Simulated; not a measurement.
{"formula": "K3Na2SiP3", "space_group": "Cmce", "property": "relaxed structure and formation energy", "method": {"name": "r²SCAN+rVV10", "program": "dft"}, "notes": ["A learned potential took the relaxation's first steps, and DFT finished it. No distortion of lower symmetry was looked for, except any that an order of spins or orbitals brings, so the crystal may be unstable against one.", "The hull is built from a list of measured and predicted phases of these elements, in the same method. Most of those were relaxed by a learned potential and then loosely by DFT, which in a few left the potential's cell as it was.", "A label such as K1 counts that element's sites, in the structure's order.", "Our list of phases has no other structure of this formula, so none was compared.", "The gap in r²SCAN+rVV10 is typically 20 to 30% too narrow, by our tests."], "structure": {"cell": {"a": 19.365, "b": 6.548, "c": 14.345}, "sites": [["K", "8f", 0, 0.2397, 0.1822], ["K", "16g", 0.1639, 0.2276, 0.826], ["Na", "8d", 0.0782, 0, 0], ["Na", "8d", 0.2435, 0, 0], ["Si", "8d", 0.4152, 0, 0], ["P", "8f", 0, 0.1818, 0.417], ["P", "16g", 0.1513, 0.2004, 0.5959]], "relaxed_in": "r²SCAN+rVV10", "before_relaxation": {"source": "a guess, made by putting other elements into another crystal's structure, and relaxing or resizing it with learned potentials", "space_group": "Cmce", "cell": {"a": 19.483, "b": 6.581, "c": 14.444}, "sites": [["K", "8f", 0, 0.2456, 0.1831], ["K", "16g", 0.1638, 0.2272, 0.8256], ["Na", "8d", 0.0779, 0, 0], ["Na", "8d", 0.2438, 0, 0], ["Si", "8d", 0.4157, 0, 0], ["P", "8f", 0, 0.1835, 0.4176], ["P", "16g", 0.151, 0.1997, 0.5959]]}}, "values": {"formation_energy_eV_per_atom": -0.564, "energy_above_hull_meV_per_atom": 0, "cohesive_energy_eV_per_atom": 2.84, "band_gap_eV": 1.67, "gap_is_direct": false, "least_direct_gap_eV": 1.85, "density_g_per_cm3": 2.08, "volume_Å3_per_atom": 25.26, "magnetic_order": "none", "dimensions_of_bonding": 3, "is_polar": false, "nearest_neighbours_Å": {"Si–P": 2.3, "Na–P": 2.78, "K–P": 3.21, "K–Na": 3.29}, "neighbours": {"K1": "6 P (4 at 3.21 to 3.39 and 2 at 3.84 to 3.92 Å), 2 Na at 3.40 Å, 2 Si at 3.53 Å and 4 K (2 at 3.79 and 2 at 3.81 Å)", "K2": "3 Na (1 at 3.29, 1 at 3.35 and 1 at 3.55 Å), 6 P at 3.30 to 3.91 Å, 1 Si at 3.43 Å and 4 K (1 at 3.79, 2 at 3.93 and 1 at 3.98 Å)", "Na1": "4 P (2 at 2.78 and 2 at 2.84 Å), 2 Na at 3.03 and 3.20 Å, 2 Si at 3.28 Å and 4 K (2 at 3.35 and 2 at 3.40 Å)", "Na2": "4 P (2 at 2.79 and 2 at 2.99 Å), 3 Na (1 at 3.20 and 2 at 3.28 Å), 4 K (2 at 3.29 and 2 at 3.55 Å) and 1 Si at 3.32 Å", "Si": "4 P (2 at 2.30 and 2 at 2.35 Å), 3 Na (2 at 3.28 and 1 at 3.32 Å), 1 Si at 3.29 Å and 4 K (2 at 3.43 and 2 at 3.53 Å) [SiP₄ tetrahedron, angles 91 to 114°]", "P1": "2 Si at 2.35 Å (89° apart), 2 Na at 2.84 Å and 6 K at 3.23 to 3.92 Å", "P2": "1 Si at 2.30 Å, 3 Na (1 at 2.78, 1 at 2.79 and 1 at 2.99 Å) and 5 K at 3.21 to 3.75 Å"}, "lowest_mixture_of_other_formulas": [{"formula": "K2Na3SiP3", "space_group": "Pnma", "share_of_atoms": 0.667, "formation_energy_eV_per_atom": -0.563, "structure_is_from": "the Materials Project"}, {"formula": "K5SiP3", "space_group": "Pnma", "share_of_atoms": 0.333, "formation_energy_eV_per_atom": -0.555, "structure_is_by_analogy": true}], "energy_above_that_mixture_meV_per_atom": -4}, "notes_on_the_results": {"notes": ["Its formula gives only the ratio of its atoms. Judged by their distances, some form Si2P6 groups.", "Through its 4 P, Na1 shares edges with 2 Na and 2 Si, and corners with 2 Na (Na–P–Na 117°) and 2 Si. Through its 4 P, Na2 shares edges with 3 Na and 1 Si, and corners with 2 Na (Na–P–Na 117°) and 2 Si. Through its 4 P, Si shares edges with 3 Na and 1 Si, and corners with 4 Na. That count leaves out K.", "The formation energy is relative to bcc K, bcc Na, diamond Si and black P (measured enthalpies usually start from red P or else from white P, which lies higher).", "The relaxed crystal is itself among the listed phases, one built by analogy with a form of K₃Na₂SnP₃.", "No moments survive from a start with parallel spins.", "The band gap is indirect, from the zone-boundary point k = (1, 0, 0) to Γ. The least direct gap lies at Γ. Here k is in the reciprocal axes of the conventional cell."], "on_the_method": {"known_error": "On compounds with a large volume per atom in our tests, it missed measured formation enthalpies by 0.06 eV per atom and volumes by 1.7% on average. Its competing phases and elements may have used any of our builds. Put on one zero, their energies agreed within 0.13 meV per atom in nine of ten, but about one magnetic run in fifty ended in another state."}}, "run_times": {"relaxation_and_ground_state": ["The learned potential PET-MAD, first guess at the structure, which DFT may not use (36 atoms): 11 s on 4 vCPUs (AMD EPYC).", "r²SCAN+rVV10 single point, 2 runs (36 atoms): 21 s (12 k-points, spin-polarised) and 23 s (48 k-points) on 16 vCPUs (Intel Xeon).", "r²SCAN+rVV10 relaxation (36 atoms, 12 k-points, 5 steps): 14 s on 16 vCPUs (Intel Xeon).", "r²SCAN+rVV10 single point with band energies, 2 runs (36 atoms, 12 k-points): 32 s (bands at 30 k-points) and 47 s (bands at 54 k-points) on 16 vCPUs (Intel Xeon).", "Together these used 37 vCPU-minutes."]}}